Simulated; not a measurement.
{"subject": "A step of wet etching: the Si–O bond of Si(CH₂OH)(OH)₂–OSiH₃, attacked in water by F⁻, with 3 further water molecules", "context": "The cluster is a free molecule that stands for one site of a low-k film or a silane's monolayer, with no lattice to hold it. The etchant is met in ammonium fluoride and buffered HF. Clusters and etchants are crossed systematically, so this needn't be a workable etch, and one step's rate isn't a film's etch rate.", "cluster_smiles": "OC[Si:1](O)(O)[O:2][SiH3]", "etchant_smiles": "[F-:3]", "numbered_atoms": "1 is the centre, 2 leaves it, and 3 or an atom like it attacks. Protons on N, O, S and halogens are free to move, so the names are of the starting forms.", "total_charge": -1, "method": {"search": "A learned potential (OrbMol-v2), with a correction for the solvent that we fitted to DFT, searched at random for the complexes, intermediates and saddles, with protons passing directly or by way of the other molecules. It kept only paths on which the named etchant breaks the named bond, though a water may bind the centre too, and which leave the cluster's other bonds whole. So an attack by another of the molecules, on another bond or on a capping group may be faster. Most of that search ran on a quicker network that we taught to copy the potential, which then refined the lowest. All structures are closed shells, so no path by way of radicals, or of the solid's own electrons and holes, was searched.", "structures_and_vibrations": "B3LYP-D4 in PySCF, in a C-PCM continuum of water with SMD's radii (but at least 2 Å for metals), then converged the lowest candidates, followed each saddle downhill to both its ends by relaxations in short steps, and gave the vibrations, by differences of its forces. Its basis is def2-SVP on H to F, and def2-TZVP on heavier atoms without the main groups' f functions, with diffuse functions on N, chalcogens and halogens. Every structure, vibration and energy here is from DFT or beyond. ", "energies": "Final energies are single points by PySCF, in the def2-TZVPD basis with density fitting, in SMD's continuum of water at 25 °C, with SMD18's radii for Br and I and at least 2 Å for each metal. Elements past Kr have def2's scalar-relativistic core potentials, and there is no other relativity, no spin–orbit coupling and no counterpoise correction. The second continuum is C-PCM, with 1.2 times the van der Waals radii (1.32 Å for H, and at least 2.4 Å for metals) and no surface tensions. The values in a vacuum are on the same structures. There most ions with two or more negative charges don't bind their last electrons, which only the basis holds in. CCSD(T) is a composite estimate of its basis limit in a vacuum, with ωB97M-V's solvation energy added: Hartree–Fock in quadruple zeta, MP2's correlation extrapolated from triple and quadruple zeta (both by PySCF), and Psi4's DLPNO-CCSD(T) less its local MP2 in triple zeta, with its normal cut-offs, but for a tight one on pairs and looser ones on triples. The bases are jun-cc-pV(n+d)Z for H, B to F and Al to Cl, cc-pwCVnZ for the d block, and aug-cc-pwCVnZ less its highest diffuse shell for the heavier p block, with core potentials from Cu on. The d block's outer cores and the heavier p block's d shells are correlated, and other cores are frozen. On 14 small reactions of ours, the local approximation was 0.014 eV (0.6% of their mean size) from canonical CCSD(T) on average, and at most 0.04 eV (3%), and bound every complex a little too weakly.", "charges_and_bond_orders": "Charges, Wiberg's bond orders (both in intrinsic atomic orbitals) and frontier levels are ωB97M-V's in SMD. Atoms are numbered by their lines in that point's own structure, and angles are in degrees.", "free_energies": "A free energy adds to each method's energy the zero-point and thermal terms of a rigid rotor and harmonic oscillator, with Grimme's free-rotor entropy for soft modes, at 1 mol/L. Each state is the lowest arrangement that was found for it, with no symmetry number or entropy of conformers, so values are for one bond. Changes of conformer and of hydrogen bonds, the moves of protons away from an intermediate's centre or within the reactants' and products' complexes, and a metal's uptake of water are all taken to be fast.", "barriers_and_rates": "The barrier is the largest rise in free energy along the path, from the separate reactants, their complex, or any intermediate that is reached before that rise's top. B3LYP-D4, with estimated thermal terms, judges which minima off the path are so reached. But where such a minimum seemed deep enough to raise the barrier, and its way in lay within about 30 kJ/mol of that top, ωB97M-V at 25 °C settles it for all methods. Every method's barrier is along the path that is lowest by ωB97M-V, which needn't be its own lowest. Rates are Eyring's, with no tunnelling or recrossing. The continuum is that of pure water at 25 °C at every temperature, which is a rough stand-in for a hot or concentrated bath, and its own entropy is counted in the energy. Bringing molecules together costs a gas's entropy here, so a barrier from the separate reactants probably grows too fast with temperature, by roughly 15 kJ/mol in 100 K, and these rates give no reliable activation energy."}, "known_errors": "These calculations missed their check against measurements, in every method. On 31 measured rates of molecules in water, ωB97M-V's barriers are 13 kJ/mol (17%) off on average, which is over a hundredfold in rate. It orders 49 of 53 clearly different pairs of molecules' rates rightly, but its differences are about as far off as the measured ones are large. Against 19 etch rates of Si, Ge and their compounds, each taken as one site's barrier, it's 27 kJ/mol (30%) off, and orders only 16 of 21 clear pairs rightly, so it doesn't predict selectivities. Its 22 activation energies are 30 kJ/mol (51%) too low on average. No molecule tested an oxidation, fluoride's attack on Si, or any bond of Si or Ge but Si–O, and nothing tested HfO₂, ZrO₂, a low-k film or any III–V compound but AlN. For Si–O bonds, ωB97M-V's barriers are 13 kJ/mol (19%) too high on average for four methylsiloxanes with H₃O⁺ and OH⁻, but 30 (30%) too low against six etch rates of silica. In our own tests, three new searches in place of the one, with an earlier and less thorough way of following them up, moved 102 barriers by 4 kJ/mol (6%) on average, 13 of them by over 10, and by at most 26. Converging and vibrating the structures again in a triple-zeta basis on every atom moved 21 smaller cases' barriers by 1.2 kJ/mol (1.4%) on average, and by at most 4. The forces leave out the grid's response. Adding it, on a finer grid, moved 34 structures' free energies by 0.3 kJ/mol on average (0.4% of a typical barrier), and by at most 3.", "separate_reactants": {"about": "The zero of every level is the cluster alone at 1 mol/L, and the etchant together with its waters at 1 mol/L, each in the continuum.", "cluster": {"centre": "Si3", "centre's_charge": 1.86, "centre's_neighbours": [{"atoms": "Si3–O6", "group": "O(Si), which leaves", "length_ang": 1.628, "bond_order": 0.73, "charge": -1.02, "hydrogen_bonds_accepted": 0}, {"atoms": "Si3–C2", "group": "CH₂(O)", "length_ang": 1.866, "bond_order": 0.75, "charge": -0.48, "angle_from_the_leaving_atom": 111}, {"atoms": "Si3–O4", "group": "OH", "length_ang": 1.646, "bond_order": 0.75, "charge": -0.91, "hydrogen_bonds_accepted": 0, "angle_from_the_leaving_atom": 104}, {"atoms": "Si3–O5", "group": "OH", "length_ang": 1.64, "bond_order": 0.77, "charge": -0.91, "hydrogen_bonds_accepted": 0, "angle_from_the_leaving_atom": 111}], "highest_filled_eV": -10.591, "lowest_empty_eV": 0.742}, "etchant_with_its_waters": {"molecules": "F⁻ + 3 H₂O", "highest_filled_eV": -11.043, "imaginary_modes_counted_as_real_per_cm": ["44i"]}}, "mechanism": "associative: the centre takes a new group, and the bond breaks afterwards", "lowest_path_found": [{"point": "the reactants' complex", "molecules": "Si₂CH₈O₄ + F⁻ + 3 H₂O", "free_energy_at_25_C_kJ_per_mol": {"ωB97M-V": 16.1, "PBE0-D3(BJ)": 9.0, "r²SCAN-D4": 2.6, "LC-ωPBE-D3(BJ)": 21.6, "CCSD(T)": 20.0, "ωB97M-V in C-PCM": 6.2}, "energy_without_thermal_terms_by_ωB97M-V_kJ_per_mol": -64.5, "centre": "Si3", "centre's_charge": 1.82, "centre's_neighbours": [{"atoms": "Si3–O6", "group": "O(Si), which leaves", "length_ang": 1.637, "bond_order": 0.72, "charge": -1.02, "hydrogen_bonds_accepted": 0}, {"atoms": "Si3–C2", "group": "CH₂(O)", "length_ang": 1.879, "bond_order": 0.74, "charge": -0.49, "angle_from_the_leaving_atom": 106}, {"atoms": "Si3–O4", "group": "OH", "length_ang": 1.642, "bond_order": 0.76, "charge": -0.95, "hydrogen_bonds_accepted": 0, "angle_from_the_leaving_atom": 108}, {"atoms": "Si3–O5", "group": "OH", "length_ang": 1.634, "bond_order": 0.78, "charge": -0.95, "hydrogen_bonds_accepted": 0, "angle_from_the_leaving_atom": 108}]}, {"point": "saddle 1", "what": "Between the two ends of its descents, Si3–F8 forms.", "unstable_mode_per_cm": "145i", "that_mode_mostly_changes": ["Si3–F8"], "free_energy_at_25_C_kJ_per_mol": {"ωB97M-V": 32.5, "PBE0-D3(BJ)": 35.7, "r²SCAN-D4": 24.7, "LC-ωPBE-D3(BJ)": 43.2, "CCSD(T)": 39.4, "ωB97M-V in C-PCM": 28.2}, "energy_without_thermal_terms_by_ωB97M-V_kJ_per_mol": -54.3, "centre": "Si3", "centre's_charge": 1.78, "centre's_neighbours": [{"atoms": "Si3–O6", "group": "O(Si), which leaves", "length_ang": 1.683, "bond_order": 0.63, "charge": -1.03, "hydrogen_bonds_accepted": 0}, {"atoms": "Si3–C2", "group": "CH₂(O)", "length_ang": 1.89, "bond_order": 0.75, "charge": -0.47, "angle_from_the_leaving_atom": 97}, {"atoms": "Si3–O4", "group": "OH", "length_ang": 1.663, "bond_order": 0.74, "charge": -0.91, "hydrogen_bonds_accepted": 0, "angle_from_the_leaving_atom": 96}, {"atoms": "Si3–O5", "group": "OH", "length_ang": 1.669, "bond_order": 0.7, "charge": -0.89, "hydrogen_bonds_accepted": 1, "angle_from_the_leaving_atom": 98}, {"atoms": "Si3–F8", "group": "F", "length_ang": 2.177, "bond_order": 0.23, "charge": -0.68, "hydrogen_bonds_accepted": 2, "angle_from_the_leaving_atom": 176}], "other_imaginary_modes_counted_as_real_per_cm": ["8i"]}, {"point": "intermediate 1", "what": "an adduct", "molecules": "Si₂CH₈O₄F⁻ + 3 H₂O", "free_energy_at_25_C_kJ_per_mol": {"ωB97M-V": 19.4, "PBE0-D3(BJ)": 23.3, "r²SCAN-D4": 14.1, "LC-ωPBE-D3(BJ)": 29.2, "CCSD(T)": 20.1, "ωB97M-V in C-PCM": 13.4}, "energy_without_thermal_terms_by_ωB97M-V_kJ_per_mol": -67.6, "centre": "Si3", "centre's_charge": 1.79, "centre's_neighbours": [{"atoms": "Si3–O6", "group": "O(Si), which leaves", "length_ang": 1.772, "bond_order": 0.53, "charge": -1.03, "hydrogen_bonds_accepted": 1}, {"atoms": "Si3–C2", "group": "CH₂(O)", "length_ang": 1.9, "bond_order": 0.73, "charge": -0.48, "angle_from_the_leaving_atom": 92}, {"atoms": "Si3–O4", "group": "OH", "length_ang": 1.684, "bond_order": 0.71, "charge": -0.91, "hydrogen_bonds_accepted": 0, "angle_from_the_leaving_atom": 91}, {"atoms": "Si3–O5", "group": "OH", "length_ang": 1.695, "bond_order": 0.67, "charge": -0.89, "hydrogen_bonds_accepted": 1, "angle_from_the_leaving_atom": 93}, {"atoms": "Si3–F8", "group": "F", "length_ang": 1.777, "bond_order": 0.43, "charge": -0.64, "hydrogen_bonds_accepted": 1, "angle_from_the_leaving_atom": 180}]}, {"point": "saddle 2", "what": "Between the two ends of its descents, Si3–O6 breaks.", "unstable_mode_per_cm": "120i", "that_mode_mostly_changes": ["Si3–O6"], "free_energy_at_25_C_kJ_per_mol": {"ωB97M-V": 54.7, "PBE0-D3(BJ)": 52.0, "r²SCAN-D4": 43.2, "LC-ωPBE-D3(BJ)": 65.1, "CCSD(T)": 56.5, "ωB97M-V in C-PCM": 50.4}, "energy_without_thermal_terms_by_ωB97M-V_kJ_per_mol": -30.7, "centre": "Si3", "centre's_charge": 1.83, "centre's_neighbours": [{"atoms": "Si3–O6", "group": "O(Si), which leaves", "length_ang": 2.396, "bond_order": 0.19, "charge": -1.04, "hydrogen_bonds_accepted": 2}, {"atoms": "Si3–C2", "group": "CH₂(O)", "length_ang": 1.883, "bond_order": 0.77, "charge": -0.48, "angle_from_the_leaving_atom": 84}, {"atoms": "Si3–O4", "group": "OH", "length_ang": 1.647, "bond_order": 0.76, "charge": -0.9, "hydrogen_bonds_accepted": 0, "angle_from_the_leaving_atom": 86}, {"atoms": "Si3–O5", "group": "OH", "length_ang": 1.657, "bond_order": 0.72, "charge": -0.89, "hydrogen_bonds_accepted": 1, "angle_from_the_leaving_atom": 79}, {"atoms": "Si3–F8", "group": "F", "length_ang": 1.65, "bond_order": 0.56, "charge": -0.62, "hydrogen_bonds_accepted": 0, "angle_from_the_leaving_atom": 176}]}, {"point": "the products' complex", "molecules": "SiCH₅O₃F + SiH₃O⁻ + 3 H₂O", "free_energy_at_25_C_kJ_per_mol": {"ωB97M-V": 34.2, "PBE0-D3(BJ)": 22.0, "r²SCAN-D4": 13.9, "LC-ωPBE-D3(BJ)": 41.6, "CCSD(T)": 34.4, "ωB97M-V in C-PCM": 22.3}, "energy_without_thermal_terms_by_ωB97M-V_kJ_per_mol": -45.6, "centre": "Si3", "centre's_charge": 1.87, "centre's_neighbours": [{"atoms": "Si3–O6", "group": "O(Si), which leaves", "length_ang": 3.409, "bond_order": 0, "charge": -1.03, "hydrogen_bonds_accepted": 3}, {"atoms": "Si3–C2", "group": "CH₂(O)", "length_ang": 1.878, "bond_order": 0.76, "charge": -0.5}, {"atoms": "Si3–O4", "group": "OH", "length_ang": 1.629, "bond_order": 0.79, "charge": -0.95, "hydrogen_bonds_accepted": 0}, {"atoms": "Si3–O5", "group": "OH", "length_ang": 1.625, "bond_order": 0.8, "charge": -0.96, "hydrogen_bonds_accepted": 0}, {"atoms": "Si3–F8", "group": "F", "length_ang": 1.623, "bond_order": 0.61, "charge": -0.59, "hydrogen_bonds_accepted": 0}]}], "barrier": {"at_25_C_kJ_per_mol": {"ωB97M-V": 54.7, "PBE0-D3(BJ)": 52.0, "r²SCAN-D4": 43.2, "LC-ωPBE-D3(BJ)": 65.1, "CCSD(T)": 56.5, "ωB97M-V in C-PCM": 50.4}, "range_over_the_methods_kJ_per_mol": 21.9, "that_range_as_percent_of_ωB97M-V's_barrier": 40, "by_ωB97M-V_it_runs": "from the separate reactants to saddle 2", "its_parts_by_ωB97M-V_kJ_per_mol": {"energy_in_a_vacuum": -132.9, "the_continuum": 102.2, "zero_point_energy": 19.4, "thermal_enthalpy": -8.3, "minus_T_times_entropy": 74.4}, "the_same_rise_by_the_structures'_B3LYP-D4_kJ_per_mol": 67.7}, "rates": [{"celsius": 25, "barrier_by_ωB97M-V_kJ_per_mol": 54.7, "log10_of_the_rate_per_second_with_1_mol_per_L_of_etchant": {"ωB97M-V": 3.2, "PBE0-D3(BJ)": 3.7, "r²SCAN-D4": 5.2, "LC-ωPBE-D3(BJ)": 1.4, "CCSD(T)": 2.9, "ωB97M-V in C-PCM": 4.0}, "log10_of_the_dilute_rate_constant_from_the_separate_reactants_by_ωB97M-V_L_per_mol_s": 3.2}, {"celsius": 80, "barrier_by_ωB97M-V_kJ_per_mol": 67.7, "log10_of_the_rate_per_second_with_1_mol_per_L_of_etchant": {"ωB97M-V": 2.9, "PBE0-D3(BJ)": 3.3, "r²SCAN-D4": 4.6, "LC-ωPBE-D3(BJ)": 1.3, "CCSD(T)": 2.6, "ωB97M-V in C-PCM": 3.5}}], "net_reaction": {"about": "That bond's reaction with the neutral reagent, between separate molecules in the continuum with no explicit water, each at 1 mol/L but for water, which is pure. Against eight measured equilibria, ωB97M-V's net reactions are 28 kJ/mol (109%) too favourable for the four in which HF replaces a borate's OH, and 6 (47%) off on average for the rest. Against the NBS tables (Wagman et al., J. Phys. Chem. Ref. Data 11, Suppl. 2, 1982), ωB97M-V in SMD hydrates a lone HF 14 kJ/mol (43%) too weakly, and a water 4 kJ/mol (16%) too strongly, which by itself makes the side with HF too high.", "smiles": "F + OC[Si](O)(O)O[SiH3] >> OC[Si](O)(O)F + O[SiH3]", "free_energy_at_25_C_kJ_per_mol": {"ωB97M-V": -31.3, "PBE0-D3(BJ)": -29.9, "r²SCAN-D4": -34.0, "LC-ωPBE-D3(BJ)": -28.5, "CCSD(T)": -29.3, "ωB97M-V in C-PCM": -28.1}, "energy_without_thermal_terms_by_ωB97M-V_kJ_per_mol": -23.6}, "starts_in_the_search": 10052, "series": ["Si(OH)₂R–OSiH₃, in which what changes is the group R on the centre", "Si(CH₂OH)(OH)₂–OSiH₃ with each etchant"], "structures_ang": {"the separate cluster": ["O 1.748 0.799 -0.724", "C 0.901 -0.192 -1.325", "Si -0.795 -0.080 -0.555", "O -1.547 1.357 -0.837", "O -1.642 -1.340 -1.175", "O -0.704 -0.168 1.068", "Si 0.204 -0.033 2.435", "H 2.637 0.722 -1.101", "H 0.828 -0.044 -2.419", "H 1.306 -1.209 -1.166", "H -1.741 1.604 -1.755", "H -2.590 -1.424 -0.987", "H -0.616 -0.513 3.571", "H 1.427 -0.863 2.316", "H 0.584 1.383 2.655"], "the reactants' complex": ["O -1.677 0.092 -1.177", "C -0.602 -0.824 -1.459", "Si 0.819 -0.762 -0.230", "O 1.528 0.718 -0.202", "O 0.362 -1.228 1.268", "O 1.931 -1.833 -0.774", "Si 3.521 -2.255 -0.805", "F -0.946 0.455 2.655", "O -2.922 -0.341 1.201", "O 0.157 2.449 1.351", "O -1.373 2.778 -0.937", "H -2.122 -0.137 -0.321", "H -0.992 -1.856 -1.538", "H -0.216 -0.563 -2.458", "H 1.102 1.409 0.378", "H -0.139 -0.577 1.852", "H 4.017 -2.502 0.571", "H 3.649 -3.493 -1.608", "H 4.324 -1.174 -1.426", "H -2.220 0.009 1.823", "H -3.663 0.278 1.271", "H -0.308 1.761 1.898", "H -0.474 2.676 0.630", "H -2.277 3.122 -0.885", "H -1.478 1.801 -1.077"], "saddle 1": ["O -0.754 2.320 -0.560", "C 0.411 1.539 -0.868", "Si 0.154 -0.295 -1.239", "O -0.149 -0.831 -2.785", "O -0.378 -1.232 0.036", "O 1.775 -0.747 -1.201", "Si 2.791 -1.782 -0.456", "F -1.940 0.267 -1.442", "O 0.484 -0.350 2.546", "O -1.401 1.680 2.093", "O -3.010 -0.346 0.884", "H -1.501 1.797 -0.930", "H 1.098 1.591 -0.006", "H 0.956 1.989 -1.720", "H -1.068 -0.649 -3.034", "H -1.313 -1.122 0.302", "H 4.116 -1.697 -1.118", "H 2.306 -3.185 -0.541", "H 2.958 -1.434 0.980", "H 1.423 -0.113 2.499", "H 0.281 -0.740 1.666", "H -0.683 1.051 2.327", "H -1.159 1.999 1.193", "H -2.829 -0.059 -0.043", "H -2.566 0.349 1.419"], "intermediate 1": ["O -1.613 -1.314 0.053", "C -1.105 -0.391 -0.936", "Si -0.197 1.113 -0.214", "O -0.884 2.650 -0.173", "O 1.417 0.920 0.267", "O -0.804 0.778 1.416", "Si -1.424 1.673 2.630", "F 0.405 1.457 -1.851", "O 1.969 -0.419 -3.145", "O 0.329 -3.224 0.085", "O 2.457 -1.549 -0.609", "H -1.557 -0.825 0.899", "H -0.428 -0.948 -1.602", "H -1.940 -0.036 -1.569", "H -0.719 3.166 -0.975", "H 1.491 0.797 1.224", "H -0.536 2.807 3.001", "H -1.575 0.798 3.823", "H -2.766 2.226 2.301", "H 1.400 0.290 -2.782", "H 2.197 -0.939 -2.342", "H 0.418 -3.595 0.976", "H -0.421 -2.579 0.148", "H 2.150 -0.681 -0.266", "H 1.736 -2.174 -0.359"], "saddle 2": ["O -1.827 -0.748 0.054", "C -1.539 -0.348 -1.287", "Si -0.126 0.866 -1.558", "O -0.439 2.482 -1.511", "O 1.430 0.380 -1.261", "O -0.081 0.958 0.836", "Si -0.288 2.191 1.862", "F -0.058 0.737 -3.202", "O 1.291 -1.036 2.045", "O -0.152 -2.900 0.566", "O 1.598 -2.486 -1.598", "H -1.276 -0.138 0.616", "H -1.299 -1.242 -1.889", "H -2.437 0.102 -1.754", "H -0.559 2.907 -0.648", "H 1.643 0.449 -0.316", "H 0.930 2.473 2.675", "H -1.417 1.975 2.814", "H -0.604 3.454 1.115", "H 2.215 -0.948 1.765", "H 0.812 -0.287 1.592", "H 0.431 -2.379 1.165", "H -0.862 -2.247 0.359", "H 1.644 -1.510 -1.565", "H 0.968 -2.706 -0.874"], "the products' complex": ["O -1.563 -0.384 0.036", "C -1.743 0.147 -1.290", "Si -0.122 0.572 -2.137", "O 0.749 -0.727 -2.592", "O 0.726 1.644 -1.260", "O 0.153 1.240 1.195", "Si -0.256 2.367 2.278", "F -0.489 1.291 -3.544", "O 1.761 -2.163 -0.611", "O 2.286 -0.305 1.339", "O -0.752 -2.949 0.230", "H -0.956 0.224 0.557", "H -2.285 -0.611 -1.879", "H -2.393 1.042 -1.260", "H 1.180 -1.275 -1.868", "H 0.550 1.585 -0.251", "H -1.646 2.177 2.796", "H -0.201 3.749 1.709", "H 0.647 2.362 3.470", "H 1.993 -1.514 0.101", "H 0.913 -2.563 -0.302", "H 2.314 -0.712 2.217", "H 1.473 0.286 1.346", "H -1.244 -3.462 -0.427", "H -1.095 -2.019 0.145"]}, "run_times": ["search by a learned potential (OrbMol-v2) plus a model of solvation (25 atoms): 894 s on 32 vCPUs (AMD EPYC).", "convergence of saddles, with the descents to their ends, by B3LYP-D4 in C-PCM water, in PySCF, 2 runs (25 atoms): 628 to 640 s each on 8 vCPUs (AMD EPYC, Intel Xeon).", "relaxation of the lowest candidates by B3LYP-D4 in C-PCM water, in PySCF, 3 runs (25 atoms): 274 to 409 s each on 8 vCPUs (AMD EPYC, Intel Xeon).", "vibrations by B3LYP-D4 in C-PCM water, in PySCF, 6 runs (15 to 25 atoms): 255 to 860 s each on 16 vCPUs (AMD EPYC, Intel Xeon).", "search by a learned potential (OrbMol-v2) plus a model of solvation, 3 runs (10 to 15 atoms): 79 to 170 s each on 16 vCPUs (AMD EPYC, Intel Xeon).", "relaxation of the lowest candidates by B3LYP-D4 in C-PCM water, in PySCF, 5 runs (2 to 15 atoms): 12 to 210 s each on 4 vCPUs (AMD EPYC, Intel Xeon).", "vibrations by B3LYP-D4 in C-PCM water, in PySCF, 4 runs (2 to 11 atoms): 7 to 146 s each on 4 vCPUs (AMD EPYC, Intel Xeon).", "search by a learned potential (OrbMol-v2) plus a model of solvation, 2 runs (2 to 6 atoms): 11 to 18 s each on 4 vCPUs (AMD EPYC).", "def2-TZVPD single points in PySCF, in four functionals in SMD water, and in ωB97M-V also in C-PCM and a vacuum, 10 runs (2 to 25 atoms): 11 to 985 s each on 4 vCPUs (AMD EPYC, Intel Xeon)."]}